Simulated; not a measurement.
{"formula": "Ba2CeGaS5", "space_group": "Cmc2_1", "property": "refractive index and optical absorption", "method": {"name": "r²SCAN+rVV10 by independent particles, moved to HSE06's gap, without excitons, local fields, phonons or spin–orbit coupling", "program": "dft"}, "notes": ["The remaining notes are on the crystal's structure and ground state.", "r²SCAN leaves the 4f electron of trivalent Ce at the Fermi level, which can make an insulator a metal. A partly filled 4f shell has several states in r²SCAN, and a calculation can end in one that is up to 0.1 eV per atom above the lowest.", "Beside the open 4f shell of trivalent Ce, Eu or Yb, the gap in r²SCAN+rVV10 usually opens at the 4f levels, and was 4 to 8 times too narrow in our tests on five oxides.", "r²SCAN+rVV10 can choose the wrong magnetic order, or give one to a crystal that really has none."], "caution": "Some of these results are doubtful; see the notes after them.", "structure": {"cell": {"a": 4.122, "b": 18.055, "c": 13.016}, "sites": [["Ba", "4a", 0, 0.117, 0], ["Ba", "4a", 0, 0.1281, 0.3495], ["Ce", "4a", 0, 0.1978, 0.6537], ["Ga", "4a", 0, 0.4472, 0.2653], ["S", "4a", 0, 0.0329, 0.6726], ["S", "4a", 0, 0.2975, 0.0096], ["S", "4a", 0, 0.3223, 0.3095], ["S", "4a", 0, 0.348, 0.6729], ["S", "4a", 0, 0.495, 0.9154]], "relaxed_in": "r²SCAN+rVV10", "starting_structure": "a calculated one from the Alexandria database"}, "values": {"refractive_index_at_589_nm": null, "onset_of_direct_absorption_at_1_per_μm_eV": null}, "ground_state": {"method": "r²SCAN+rVV10", "program": "dft", "energy_above_hull_meV_per_atom": 27, "magnetic_order": "antiferromagnetic"}, "notes_on_the_results": {"notes": ["The unshifted direct gap is under 0.15 eV. The dipoles grow as one over that gap, and a shift doesn't shrink them, so the absorption near the edge can be far too high. So none of the figures in these notes is given as a value.", "Optical spectrum by independent particles, in the DFT code with r²SCAN+rVV10, without excitons, local fields, phonons or spin–orbit coupling. Every transition is moved up by 1.97 eV, which makes the least direct gap 2.12 eV, as in HSE06. That is also its band gap, to within 0.02 eV.", "The transition across r²SCAN+rVV10's least direct gap is forbidden or nearly so: its Kane energy 2|p|²/m is under 0.01 eV. No transition at that point up to 3.0 eV higher has a mean Kane energy of 1 eV.", "Averaged over polarisations, absorption reaches 1 per μm (10⁴ cm⁻¹) at 2.17 eV, which is 0.06 eV above the band gap of 2.11 eV, and 10 per μm at 2.23 eV. At 589 nm (2.10 eV) there is none.", "The polarisations' onsets lie close together: their spread, from where one reaches 1 per μm to where all do, is 0.05 eV.", "Up to 9 eV, the mean ε₂, smoothed by 0.1 eV, has peaks of 2.5 at 2.3 eV and 9.2 at 8.6 eV.", "With the ions held, the mean permittivity is 4.86 in the static limit, for a long-wave index of 2.20 and a birefringence of 0.158. At 589 nm the mean refractive index is 2.54 (2.85 along a, 2.39 along b and 2.35 along c), with a birefringence of 0.503. The mean index doesn't rise from 656 nm to 486, where it is 2.37 and 2.01, so it has no Abbe number.", "Sunlight (AM1.5G) offers 12.3 mA/cm² above the band gap of 2.11 eV, of which a film 500 nm thick on a mirror, with no reflection at its front, absorbs 10.5. With only the radiative loss of a perfect absorber with that gap, the film's efficiency would be 17.4%.", "The shift exceeds the gap that it corrects, so the strength of the absorption near the edge is uncertain. In a magnet one shift for all transitions is crude, and those within an ion's own shell, which colour many such crystals, are missing. r²SCAN+rVV10 misplaces the f levels of Ce, so the transitions from or to them are unreliable."], "on_the_method": {"known_error": "Our tests don't cover a spectrum that fails its checks."}}, "run_times": {"this_property": ["HSE06 single point with band energies (36 atoms, 6 k-points, bands at 6 k-points, spin-polarised): 17 min on 32 vCPUs (Intel Xeon).", "r²SCAN+rVV10 single point with independent-particle optics (36 atoms, 96 k-points, 261 empty bands, k·p interpolation between the k-points, spin-polarised): 2.3 h on 32 vCPUs (AMD EPYC).", "r²SCAN+rVV10 single point with independent-particle optics (36 atoms, 96 k-points, 1 k-point for the optics, 134 empty bands, spin-polarised): 22 min on 16 vCPUs (AMD EPYC).", "Together these used 89 vCPU-hours."]}}